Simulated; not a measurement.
{"formula": "C16H20FNO2", "space_group": "P1", "property": "effective masses", "method": {"name": "r²SCAN+rVV10 without spin–orbit coupling or phonons, as the bare bands' conductivity masses, averaged over each edge's carriers at 300 K", "program": "The DFT code and BoltzTraP2 26.3.1"}, "notes": ["A carrier's mass is the harmonic mean over directions.", "The distance to the next band is the least at one k-point, among the states within 0.1 eV of the edge.", "A density-of-states mass gives the effective density of states at 300 K, and can lie under the conductivity mass where a band isn't parabolic.", "Values are capped at 50 mₑ. A heavier mass is only rough, and the interpolation's noise can make it far too light.", "Coordinates of k are in the reciprocal axes of the conventional cell.", "The remaining notes are on the crystal's structure and ground state.", "In a crystal of molecules, the gap in r²SCAN+rVV10 was typically 35 to 45% narrower than by G₀W₀ in our tests."], "caution": "Some of these results are doubtful; see the notes after them.", "values": {"electron_mass_mₑ": 8.8, "electron_masses_by_direction_mₑ": {"at 10° from b": 5.5, "at 10° from the normal to the bc plane": 9.3, "at 3° from the normal to the ab plane": 19}, "electron_density_of_states_mass_mₑ": 5.3, "effective_density_of_conduction_states_at_300_K_per_cm3": 3e+20, "conduction_bottom_at": "zone-boundary point k = (0, 0.5, 0.5)", "distance_to_the_next_conduction_band_eV": 0.05, "hole_mass_mₑ": 40, "hole_masses_by_direction_mₑ": {"at 6° from a": 16, "at 9° from b": "over 50", "at 3° from the normal to the ab plane": "over 50"}, "hole_density_of_states_mass_mₑ": 14, "effective_density_of_valence_states_at_300_K_per_cm3": 1.3e+21, "valence_top_at": "Γ", "distance_to_the_next_valence_band_eV": 0.05}, "structure": {"cell": {"a": 8.692, "b": 9.303, "c": 9.453, "alpha": 65.64, "beta": 78.09, "gamma": 76.02}, "sites": [["C", "1a", 0, 0, 0], ["C", "1a", -0.0049, 0.2595, 0.3361], ["C", "1a", 0.0056, 0.1304, 0.858], ["C", "1a", 0.0764, 0.5054, 0.1304], ["C", "1a", 0.0677, 0.8232, 0.6879], ["C", "1a", 0.0967, 0.4495, 0.4019], ["C", "1a", 0.1106, 0.963, 0.1028], ["C", "1a", 0.1207, 0.2268, 0.8172], ["C", "1a", 0.1254, 0.3718, 0.6678], ["C", "1a", 0.2258, 0.0591, 0.0621], ["C", "1a", 0.2308, 0.1902, 0.9208], ["C", "1a", 0.231, 0.7371, 0.6568], ["C", "1a", 0.3523, 0.9873, 0.548], ["C", "1a", 0.3674, 0.8117, 0.6595], ["C", "1a", 0.3855, 0.7984, 0.8219], ["C", "1a", 0.4657, 0.3099, 0.1536], ["C", "1a", 0.5064, 0.7285, 0.2655], ["C", "1a", 0.4975, 0.0554, 0.5413], ["C", "1a", 0.5125, 0.5869, 0.3972], ["C", "1a", 0.5343, 0.8622, 0.8127], ["C", "1a", 0.5848, 0.1306, 0.7314], ["C", "1a", 0.6151, 0.8297, 0.232], ["C", "1a", 0.607, 0.3139, 0.0667], ["C", "1a", 0.6279, 0.5437, 0.497], ["C", "1a", 0.631, 0.3951, 0.643], ["C", "1a", 0.6976, 0.4447, 0.0269], ["C", "1a", 0.7305, 0.7868, 0.3316], ["C", "1a", 0.7374, 0.6445, 0.4629], ["C", "1a", 0.8382, 0.2954, 0.2699], ["C", "1a", 0.8553, 0.3955, 0.0944], ["C", "1a", 0.9213, 0.546, 0.061], ["C", "1a", 0.9585, 0.8702, 0.5906], ["H", "1a", 0.0467, 0.4772, 0.683], ["H", "1a", 0.0413, 0.8492, 0.7933], ["H", "1a", 0.0845, 0.1818, 0.2863], ["H", "1a", 0.1099, 0.8578, 0.2111], ["H", "1a", 0.1174, 0.6128, 0.1167], ["H", "1a", 0.1696, 0.4394, 0.0712], ["H", "1a", 0.2457, 0.3996, 0.6297], ["H", "1a", 0.2432, 0.7221, 0.5458], ["H", "1a", 0.2441, 0.0572, 0.5866], ["H", "1a", 0.3141, 0.0303, 0.1401], ["H", "1a", 0.2809, 0.8668, 0.867], ["H", "1a", 0.3209, 0.2643, 0.891], ["H", "1a", 0.3422, -0.0004, 0.4298], ["H", "1a", 0.3973, 0.6733, 0.9035], ["H", "1a", 0.4154, 0.7589, 0.1897], ["H", "1a", 0.4014, 0.2125, 0.1855], ["H", "1a", 0.4097, 0.4042, 0.1971], ["H", "1a", 0.4258, 0.5108, 0.4216], ["H", "1a", 0.477, 0.7451, 0.6184], ["H", "1a", 0.4814, 0.1835, 0.4726], ["H", "1a", 0.5473, 0.8628, 0.9245], ["H", "1a", 0.5491, 0.4175, 0.7395], ["H", "1a", 0.6025, -0.0019, 0.484], ["H", "1a", 0.6118, 0.9389, 0.1276], ["H", "1a", 0.6402, 0.7855, 0.7794], ["H", "1a", 0.6222, 0.5417, 0.0598], ["H", "1a", 0.6622, 0.221, 0.0213], ["H", "1a", 0.7501, 0.3518, 0.68], ["H", "1a", 0.7445, 0.3588, 0.3306], ["H", "1a", 0.8167, 0.864, 0.3058], ["H", "1a", 0.803, 0.1817, 0.2932], ["H", "1a", 0.8273, 0.6122, 0.5404], ["H", "1a", 0.8325, 0.6235, 0.1112], ["H", "1a", 0.8408, 0.9357, 0.6126], ["H", "1a", 0.9093, 0.9267, 0.0287], ["H", "1a", 0.9195, 0.1555, 0.7792], ["H", "1a", 0.9379, 0.3228, 0.0348], ["H", "1a", 0.9417, 0.612, 0.935], ["H", "1a", 0.9807, 0.1968, 0.4623], ["H", "1a", 0.985, 0.8449, 0.4849], ["O", "1a", 0.0733, 0.3403, 0.5503], ["O", "1a", 0.1501, 0.5709, 0.371], ["O", "1a", 0.5817, 0.2753, 0.6114], ["O", "1a", 0.6329, 0.101, 0.8551], ["N", "1a", 0.0557, 0.4063, 0.2969], ["N", "1a", 0.5281, 0.0265, 0.698], ["F", "1a", 0.2486, 0.5787, 0.7743], ["F", "1a", 0.734, 0.5118, 0.8609]], "relaxed_in": "r²SCAN+rVV10", "starting_structure": "a measured one from the Crystallography Open Database"}, "ground_state": {"method": "r²SCAN+rVV10", "program": "dft", "energy_above_hull_meV_per_atom": 181, "magnetic_order": "none"}, "notes_on_the_results": {"notes": ["Holes, whose edge lies at Γ: 15.9 mₑ at 6° from a, 120 at 9° from b and 260 at 3° from the normal to the ab plane, with a harmonic mean of 40.1. Their density-of-states mass, with all bands and valleys, is 14.0 mₑ. At the edge's own wavevector, the next band lies 0.17 eV lower. Among the states within 0.1 eV of the edge, that vertical distance falls to about 0.05 eV.", "HSE06 puts the valence top at zone-boundary point k = (0, 0.5, 0.5), so the holes' masses may differ from these.", "The remaining notes are on the crystal's structure and ground state.", "Its volume ends 6% smaller than in the measured structure from which it began. The calculation leaves out thermal and zero-point expansion."], "on_the_method": {"known_error": "We have no test on crystals of molecules or on bands as narrow as its electrons' and holes', whose masses depend strongly on the functional, and whose real carriers often hop as small polarons."}}, "run_times": {"this_property": ["r²SCAN+rVV10 single point with band energies, 4 runs (80 atoms, 18 k-points): from 30 s (bands at 42 k-points) to 1.8 min (bands at 320 k-points) on 16 vCPUs (AMD EPYC), summing to 5.2 min.", "BoltzTraP2, band interpolation and Boltzmann transport (80 atoms, 8 bands, 173 irreducible k-points): 3 s on 4 vCPUs (AMD EPYC).", "Together these used 83 vCPU-minutes."]}}